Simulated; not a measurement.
{"material": "amorphous Sn₇₆Zr₁₄In₁₀ oxide", "family": "amorphous oxide semiconductors", "design": {"base": "Sn", "second": "In", "second_percent": 10, "third": "Zr", "third_percent": 14, "fourth": null, "fourth_percent": 0}, "nominal_atomic_percent": {"In": 3.39, "O": 66.1, "Sn": 25.76, "Zr": 4.75}, "method": "One cell of this glass, which learned potentials quenched from the melt and DFT then relaxed. One cell's values scatter about the glass's. Springs kept the hot anions from pairing. So fast a quench leaves more disorder than a real glass has, and the composition may really crystallise or unmix. VASP then calculated the cells in r²SCAN+rVV10 at one k-point, without spin. A cell counts as relaxed if no force is over 0.15 eV/Å. A learned potential proposes how the ions follow a strain or a field, and directions in which it slides are pinned. That can leave one cell's modulus a fifth too high. The moduli are Voigt's averages, an upper bound. Neighbours are counted within 1.32 times the cation's usual distance to its three nearest anions, and their means are over the cations. The mean bond length averages each kind of bond's median. The formation energy is from the elements' crystals and molecules, whose runs had their own cutoff and k-meshes, with no correction. The electrons' responses are plain r²SCAN's. ε∞ is from our DFT code, by perturbation theory on a 3×3×3 mesh, with the cells as VASP had relaxed them. The ions' part of κ is VASP's, with Born charges from a finite field at one k-point. The spectrum is VASP's, of independent electrons on a 3×3×3 mesh, with the empty bands raised by HSE06's shift. Tauc's line is fitted where α is 30,000 to 200,000 per cm, and no gap is given where it ends well below the cells' lowest transitions. The index is at 633 nm, from our DFT code's ε∞, with that spectrum's dispersion.", "check_against_measurements": {"summary": "Against measurements on dense films and bulk glasses of oxides and oxynitrides, this method's mean error, and its root-mean-square error in a change, were: density 1% low and 5% (45 cases); Young's modulus 18% low and 21% (29 cases); index 1% high and 3% (34 cases); dielectric constant κ 3% low and 37% (76 cases); Tauc gap 13% low and 23% (31 cases, and 1 with no value). Over amorphous materials of all sorts, they were 1% high and 2% for 50 bond lengths, and 1% high and 13% for 53 coordination numbers. No formation energy or thermal conductivity was compared. Those cases had ε∞ from VASP's finite field at one k-point, so the index and κ with our DFT code's ε∞ haven't been compared with measurements.", "properties": {"density": {"bar": "met", "least_change_taken_as_resolved": "12%"}, "Young's modulus": {"bar": "missed, with an error in a change of 21% (23% among films), against a bar of 11% and 64% for predicting no change", "least_change_taken_as_resolved": "26%"}, "refractive index": {"bar": "missed, with an error in a change of 4.1% among films, against a bar of 3.5% and 19% for predicting no change", "least_change_taken_as_resolved": "7%"}, "dielectric constant κ": {"bar": "missed, with an error in a change of 37% (45% among films), against a bar of 15% and 90% for predicting no change", "least_change_taken_as_resolved": "57%"}, "mean bond length": {"bar": "missed, with an error in a change of 2.7% among films, against a bar of 2% and 22% for predicting no change", "least_change_taken_as_resolved": "4%"}, "mean coordination number": {"bar": "missed, with an error in a change of 13% (15% among films), against a bar of 10% and 69% for predicting no change", "least_change_taken_as_resolved": "17%"}}}, "atoms_in_the_cell": {"In": 4, "O": 68, "Sn": 26, "Zr": 5}, "density_g_per_cm3": 6.328, "youngs_modulus_gpa": 135.751, "mean_coordination": 6.0, "mean_bond_length_angstrom": 2.088, "formation_energy_ev_per_atom": -2.025, "static_dielectric_constant": 13.978, "refractive_index": 2.103, "bulk_modulus_gpa": 123.435, "shear_modulus_gpa": 51.549, "electronic_dielectric_constant": 4.239, "hse06_gap_between_levels_at_gamma_ev": 2.759, "failures": [], "structure_from_the_learned_potential": {"cubic_cell_side_angstrom": 11.028, "positions_angstrom": {"In": [[3.397, 3.158, 10.455], [10.986, 7.01, 9.563], [10.259, 1.133, 5.572], [9.511, 1.3, 9.301]], "O": [[3.965, 0.959, 4.18], [4.704, 7.679, 10.419], [2.865, 9.109, 0.323], [8.713, 0.565, 4.228], [9.442, 5.668, 10.626], [7.285, 2.479, 9.012], [0.597, 7.84, 4.201], [0.099, 8.932, 10.696], [0.569, 9.36, 2.092], [7.844, 1.525, 0.367], [7.28, 2.899, 6.082], [2.061, 4.438, 6.235], [9.649, 3.09, 10.441], [3.756, 5.269, 10.513], [7.392, 7.945, 4.475], [10.623, 5.239, 6.605], [3.812, 6.619, 7.708], [5.99, 5.977, 5.739], [4.406, 3.308, 5.85], [2.871, 6.504, 5.086], [9.572, 7.549, 1.638], [1.245, 9.895, 7.766], [5.136, 4.526, 8.007], [9.781, 3.099, 7.89], [5.192, 10.751, 0.531], [1.627, 3.097, 0.575], [10.554, 9.99, 5.329], [0.909, 0.886, 4.098], [2.124, 3.111, 3.527], [4.716, 9.42, 2.829], [2.148, 2.786, 8.737], [4.783, 8.398, 5.575], [3.084, 0.746, 6.641], [11.02, 5.528, 3.533], [2.536, 7.198, 2.229], [2.888, 0.057, 9.83], [2.378, 0.572, 1.708], [7.929, 8.223, 10.7], [7.926, 5.214, 2.229], [5.742, 0.973, 6.468], [4.021, 9.509, 7.845], [0.899, 6.18, 0.584], [6.223, 10.507, 9.293], [2.754, 9.438, 4.687], [8.879, 10.461, 9.989], [9.984, 3.161, 5.003], [9.614, 8.104, 8.485], [6.399, 7.598, 8.328], [6.313, 10.315, 4.908], [7.914, 2.766, 3.189], [4.858, 6.159, 3.293], [10.505, 3.467, 1.931], [7.945, 9.231, 6.938], [7.975, 5.22, 7.838], [4.755, 2.015, 9.188], [0.597, 4.992, 9.289], [6.796, 5.365, 10.434], [0.471, 0.714, 9.782], [0.929, 1.988, 6.629], [8.363, 5.332, 4.742], [8.324, 10.153, 1.97], [6.79, 7.588, 2.06], [4.724, 2.232, 0.856], [0.819, 7.543, 6.858], [1.989, 7.513, 9.446], [10.543, 0.807, 1.539], [6.375, 0.688, 2.834], [9.733, 0.264, 7.451]], "Sn": [[0.954, 9.873, 3.983], [1.016, 2.041, 2.288], [9.427, 9.329, 0.582], [7.719, 9.151, 8.929], [10.375, 9.362, 7.168], [1.836, 0.801, 8.242], [2.524, 8.203, 7.634], [6.575, 7.869, 6.318], [5.749, 2.671, 7.507], [4.388, 0.621, 2.193], [6.115, 1.298, 10.533], [9.361, 4.218, 3.367], [0.417, 7.206, 2.321], [3.783, 7.798, 3.763], [7.906, 6.545, 0.741], [0.076, 4.285, 0.117], [0.704, 3.803, 7.672], [4.112, 5.274, 6.227], [8.575, 1.165, 2.165], [8.304, 4.236, 9.49], [6.775, 6.155, 3.7], [2.896, 7.019, 0.202], [0.873, 6.126, 5.327], [8.833, 4.209, 6.374], [6.929, 1.316, 4.774], [5.242, 6.11, 9.248]], "Zr": [[1.386, 10.472, 0.209], [2.648, 2.322, 5.236], [6.732, 9.422, 3.099], [4.389, 9.702, 9.948], [4.4, 10.481, 5.738]]}}, "structure_relaxed_by_dft": {"cubic_cell_side_angstrom": 11.013, "positions_angstrom": {"In": [[3.397, 3.149, 10.445], [10.977, 6.997, 9.524], [10.241, 1.142, 5.569], [9.495, 1.299, 9.297]], "O": [[3.972, 0.962, 4.171], [4.705, 7.663, 10.417], [2.863, 9.094, 0.324], [8.703, 0.564, 4.225], [9.428, 5.663, 10.609], [7.274, 2.48, 8.998], [0.583, 7.83, 4.198], [0.097, 8.912, 10.665], [0.554, 9.346, 2.08], [7.827, 1.533, 0.368], [7.275, 2.898, 6.075], [2.069, 4.429, 6.233], [9.639, 3.084, 10.434], [3.744, 5.258, 10.501], [7.371, 7.929, 4.464], [10.608, 5.238, 6.599], [3.814, 6.613, 7.693], [5.982, 5.954, 5.732], [4.415, 3.304, 5.818], [2.862, 6.494, 5.076], [9.556, 7.534, 1.64], [1.249, 9.886, 7.739], [5.12, 4.51, 7.999], [9.765, 3.099, 7.879], [5.204, 10.714, 0.542], [1.627, 3.092, 0.575], [10.526, 9.979, 5.314], [0.907, 0.891, 4.088], [2.117, 3.125, 3.52], [4.699, 9.416, 2.842], [2.149, 2.784, 8.734], [4.767, 8.38, 5.575], [3.096, 0.76, 6.637], [11.011, 5.509, 3.526], [2.526, 7.188, 2.229], [2.893, 0.061, 9.832], [2.372, 0.569, 1.71], [7.925, 8.21, 10.681], [7.913, 5.203, 2.22], [5.746, 0.959, 6.476], [4.025, 9.499, 7.831], [0.897, 6.171, 0.578], [6.219, 10.498, 9.278], [2.736, 9.427, 4.696], [8.87, 10.445, 9.975], [9.966, 3.162, 4.997], [9.598, 8.087, 8.459], [6.384, 7.588, 8.32], [6.31, 10.295, 4.91], [7.887, 2.77, 3.188], [4.844, 6.144, 3.289], [10.488, 3.465, 1.929], [7.933, 9.221, 6.92], [7.954, 5.225, 7.834], [4.744, 2.005, 9.177], [0.602, 4.982, 9.274], [6.779, 5.352, 10.425], [0.473, 0.712, 9.768], [0.931, 1.985, 6.617], [8.354, 5.336, 4.738], [8.307, 10.143, 1.958], [6.773, 7.579, 2.052], [4.72, 2.221, 0.862], [0.821, 7.529, 6.852], [1.999, 7.501, 9.424], [10.524, 0.806, 1.539], [6.372, 0.683, 2.832], [9.714, 0.269, 7.446]], "Sn": [[0.947, 9.865, 3.971], [1.015, 2.046, 2.28], [9.419, 9.315, 0.583], [7.711, 9.138, 8.912], [10.359, 9.362, 7.157], [1.847, 0.803, 8.233], [2.53, 8.194, 7.611], [6.562, 7.853, 6.31], [5.744, 2.662, 7.502], [4.382, 0.612, 2.188], [6.101, 1.283, 10.519], [9.341, 4.214, 3.363], [0.409, 7.185, 2.318], [3.771, 7.787, 3.757], [7.895, 6.535, 0.738], [0.079, 4.281, 0.115], [0.708, 3.792, 7.661], [4.106, 5.264, 6.217], [8.561, 1.17, 2.163], [8.29, 4.231, 9.482], [6.761, 6.14, 3.69], [2.893, 7.011, 0.204], [0.869, 6.118, 5.32], [8.819, 4.218, 6.371], [6.918, 1.31, 4.773], [5.231, 6.097, 9.235]], "Zr": [[1.378, 10.457, 0.207], [2.65, 2.329, 5.223], [6.725, 9.405, 3.085], [4.391, 9.682, 9.928], [4.397, 10.463, 5.733]]}}, "run_times": ["r²SCAN response to a field in our DFT code, 4 runs (98 to 103 atoms): 27 to 45 s each on one H100."]}